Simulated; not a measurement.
{"formula": "Tl2SnS3", "space_group": "Cmcm", "property": "relaxed structure and ground state", "method": {"name": "PBE", "program": "VASP 6.6.1", "in_general": "The crystal is relaxed with density functional theory in VASP, a plane-wave PAW code, using PBE, a GGA functional, with spin. DFT starts from a learned potential's guess (PET-MAD or PET-OMat) where that lies near the starting structure, and from the starting structure too where the guess goes far. A few collinear magnetic orders are tried wherever a moment survives, and the relaxation keeps the starting symmetry unless such an order lowers it. All this is at 0 K, for perfectly ordered crystals, without zero-point energy, spin–orbit coupling, a Hubbard U or long-range dispersion forces. VASP gives the energies, forces and stresses, and our own optimiser moves the atoms and the cell, with the stress corrected for the finite cutoff.", "caveats": ["Spin–orbit coupling, which is left out, may narrow or close this gap. In our tests on 202 insulators with thallium, pooled over methods from PBE and r²SCAN to hybrids and G₀W₀, it took 0.15 eV off the gap in the median, and up to 1.0."]}, "structure": {"cell": {"a": 3.91, "b": 24.05, "c": 7.561}, "sites": [["Tl", "4c", 0, 0.0138, 0.25], ["Tl", "4c", 0, 0.8434, 0.25], ["Sn", "4c", 0, 0.6493, 0.25], ["S", "4c", 0, 0.2134, 0.25], ["S", "8f", 0, 0.4115, 0.0009]], "relaxed_in": "PBE", "starting_structure": "a measured one from the Crystallography Open Database", "before_relaxation": {"space_group": "C2/m", "cell": {"a": 23.052, "b": 3.837, "c": 7.386, "beta": 94.04}, "sites": [["Tl", "4i", 0.0059, 0, 0.2525], ["Tl", "4i", 0.1636, 0, 0.7875], ["Sn", "4i", 0.3509, 0, 0.7188], ["S", "4i", 0.2141, 0, 0.288], ["S", "4i", 0.4106, 0, 0.472], ["S", "4i", 0.413, 0, 0.9884]]}}, "values": {"volume_Å3_per_atom": 29.63, "density_g_per_cm3": 5.83, "formation_energy_eV_per_atom": -0.397, "band_gap_eV": 0.92, "least_direct_gap_eV": 0.92, "magnetic_order": "none"}, "measured": ["The calculation began from the structure of COD 1540278 (Monatshefte für Chemie 115, 1133, 1984)."], "notes_on_the_results": {"notes": ["Relaxed Tl₂SnS₃: space group Cmcm, 12 atoms in the primitive cell, 29.63 Å³ per atom, 5.83 g/cm³", "The crystal began in space group C2/m with 12 atoms in the primitive cell, and ended within 0.03 Å of this higher symmetry.", "Neighbours: Tl1 has 8 S (4 at 3.26 and 4 at 3.67 Å). Tl2 has 6 S (4 at 3.17 and 2 at 3.69 Å) [2 more S at 4.02 Å]. Sn has 4 S (2 at 2.40 and 2 at 2.49 Å) [SnS₄ tetrahedron, angles 103 to 112°]. S1 has 2 Sn at 2.49 Å (103° apart) and 2 Tl at 3.69 Å. S2 has 1 Sn at 2.40 Å and 6 Tl (2 at 3.17, 2 at 3.26 and 2 at 3.67 Å). The shortest Tl–Sn distance is 3.80 Å, Tl–Tl 3.84 Å and Sn–Sn 3.91 Å.", "The strongest bonds, judged by their lengths, form layers, and the shortest contact between those is Tl–S at 3.69 Å.", "Formation energy: −0.397 eV per atom, from hcp Tl (space group P6_3/mmc), grey Sn (space group Fd-3m) and orthorhombic S₈ (space group Fddd).", "Magnetism: no moments survive from a start with parallel spins.", "Band gap (PBE): 0.92 eV, direct, at Γ. Spin–orbit coupling, which is left out, may narrow or close this gap. In our tests on 202 insulators with thallium, pooled over methods from PBE and r²SCAN to hybrids and G₀W₀, it took 0.15 eV off the gap in the median, and up to 1.0."]}, "run_times": {"this_calculation": ["VASP, PBE single point (12 atoms, 25 k-points, spin-polarised, light settings): 64 s on 16 vCPUs (AMD EPYC).", "The learned potential PET-OMat, finite-difference Hessian to precondition DFT's relaxation, 3 runs (12 atoms): 9 to 11 s each on 4 vCPUs (AMD EPYC), summing to 31 s.", "VASP, PBE relaxation, 3 runs (12 atoms): from 3.6 min (36 k-points, 3 steps) to 7.1 min (36 k-points, 8 steps) on 16 vCPUs, summing to 16 min.", "VASP, PBE single point with band energies (12 atoms, 60 k-points, bands at 137 k-points): 4.9 min on 16 vCPUs (Intel Xeon).", "Together these used 5.9 vCPU-hours."]}}